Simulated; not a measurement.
{"formula": "HgSe", "space_group": "Pnma", "property": "one free layer's structure and bands, and the energy to peel it off the crystal", "method": {"name": "r²SCAN+rVV10, with HSE06 for the gap that is marked so", "program": "dft", "known_error": "In our tests its exfoliation energies lay within the wide scatter of measurements for three crystals and 35% under the one measurement for a fourth, the gaps of 11 monolayers were on average a fifth narrower than tunnelling spectra give on a substrate (which itself narrows them), and the ionisation energies of three dichalcogenides were within 0.15 eV of the usual values on a substrate, so that with the narrow gaps their affinities came out 0.4 to 0.6 eV too large, while wide-gap BN's ionisation energy was 1.5 eV too small. Those tests were all without HSE06."}, "notes": ["Energies are for each Å² that the layer has in the crystal.", "The layer's other figures leave out spin–orbit coupling.", "The layer was relaxed with about 14 Å of vacuum between its images, keeping its symmetry, and wasn't tested for distortions or unstable vibrations.", "The space group and the ground state are the bulk crystal's, as are the sizes of the errors in the later notes, though their warnings about the method hold for the layer too."], "caution": "Some of these results are doubtful; see the notes after them.", "structure": {"free_layer": {"layer_group_in_its_standard_setting": "pm2_1n", "cell": {"a": 4.186, "b": 5.459, "gamma": 90.0}, "columns": ["element", "x", "y", "height_Å"], "atoms": [["Hg", 0.0, 0.1505, -0.414], ["Hg", 0.5, 0.6505, 0.414], ["Se", 0.5, 0.3495, -1.559], ["Se", 0.0, 0.8495, 1.559]], "relaxed_in": "r²SCAN+rVV10"}, "bulk_crystal": {"cell": {"a": 8.348, "b": 4.155, "c": 6.31}, "sites": [["Hg", "4c", 0.2137, 0.25, 0.0714], ["Se", "4c", 0.4147, 0.25, 0.7633]], "relaxed_in": "r²SCAN+rVV10", "starting_structure": "a calculated one from the Alexandria database"}}, "values": {"exfoliation_energy_meV_per_Å2": null, "layer_band_gap_eV": null, "layer_spacing_in_the_crystal_Å": 4.17, "shortest_contact_between_layers_Å": 3.27}, "ground_state": {"method": "r²SCAN+rVV10", "program": "dft", "energy_above_hull_meV_per_atom": 46, "magnetic_order": "none"}, "notes_on_the_results": {"notes": ["The state of the free layer is in doubt, since its cell was still changing at our limit on its steps. So the relaxed layer's figures are unreliable, and none is given as a value. Its structure is given as its runs left it.", "Where the edges lie is less sure than the gap, since other valleys may come close.", "In HSE06, by the DFT code, at the same positions and without spin–orbit coupling, the layer's gap is 1.83 eV, direct or nearly so. The crystal's gap in HSE06 is 0.79 eV.", "In the DFT code's r²SCAN+rVV10, the layer's gap is 1.33 eV with spin–orbit coupling and 1.33 eV without.", "The shortest contact between the crystal's layers is Hg–Se, which may be partly a chemical bond, unlike those in the van der Waals crystals of our tests.", "The remaining notes are on the crystal's structure and ground state.", "The crystal lies 46 meV per atom above another structure of this formula, one from the Materials Project in space group P3_221.", "Another structure of this formula, a measured one (COD 9000047) in space group F-43m, lies 21 meV per atom below the crystal.", "In r²SCAN+rVV10, a gap as narrow as this crystal's is often half the real one, or less."]}, "run_times": {"this_property": ["r²SCAN+rVV10 single point, 7 runs: from 7 s (4 atoms, 16 k-points, cell with vacuum) to 22 s (4 atoms, 40 k-points, cell with vacuum) on 4 vCPUs (AMD EPYC), summing to 96 s.", "r²SCAN+rVV10 single point (8 atoms, 200 k-points): 6 s on 16 vCPUs (AMD EPYC).", "r²SCAN+rVV10 relaxation in a fixed cell, 11 runs (4 atoms, 40 k-points, cell with vacuum, 4 steps): 15 to 21 s each on 4 vCPUs (AMD EPYC), summing to 3.2 min.", "r²SCAN+rVV10 single point with band energies, 4 runs (4 atoms, cell with vacuum): from 10 s (30 k-points, bands at 8 k-points) to 25 s (24 k-points, bands at 57 k-points) on 4 vCPUs (AMD EPYC), summing to 63 s.", "HSE06 single point with band energies (4 atoms, 50 k-points, bands at 1 k-point): 25 s on 32 vCPUs (AMD EPYC).", "HSE06 single point with band energies (8 atoms, 108 k-points, bands at 1 k-point): 40 s on 16 vCPUs (AMD EPYC).", "r²SCAN+rVV10+SOC single point with band energies (4 atoms, 16 k-points, bands at 11 k-points, cell with vacuum): 27 s on 4 vCPUs (AMD EPYC).", "Together these used 51 vCPU-minutes."]}}